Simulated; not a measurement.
{"formula": "Ba4Au3Ge20", "space_group": "Pm-3n", "property": "relaxed structure and ground state", "method": {"name": "SCAN", "program": "VASP 6.6.1", "in_general": "The crystal is relaxed with density functional theory in VASP, a plane-wave PAW code, using SCAN, a meta-GGA functional, with spin. DFT starts from a learned potential's guess (PET-MAD or PET-OMat) where that lies near the starting structure, and from the starting structure too where the guess goes far. A few collinear magnetic orders are tried wherever a moment survives, and the relaxation keeps the starting symmetry unless such an order lowers it. All this is at 0 K, for perfectly ordered crystals, without zero-point energy, spin–orbit coupling, a Hubbard U or long-range dispersion forces. VASP gives the energies, forces and stresses, and our own optimiser moves the atoms and the cell, with the stress corrected for the finite cutoff."}, "structure": {"cell": {"a": 10.786}, "sites": [["Ba", "2a", 0, 0, 0], ["Ba", "6c", 0.25, 0, 0.5], ["Au", "6d", 0.25, 0.5, 0], ["Ge", "16i", 0.1833, 0.1833, 0.1833], ["Ge", "24k", 0, 0.118, 0.3105]], "relaxed_in": "SCAN", "starting_structure": "a calculated one from the Materials Project", "before_relaxation": {"space_group": "Pm-3n", "cell": {"a": 11.004}, "sites": [["Ba", "2a", 0, 0, 0], ["Ba", "6c", 0.25, 0, 0.5], ["Au", "6d", 0.25, 0.5, 0], ["Ge", "16i", 0.1831, 0.1831, 0.1831], ["Ge", "24k", 0, 0.1167, 0.3086]]}}, "values": {"volume_Å3_per_atom": 23.24, "density_g_per_cm3": 6.86, "formation_energy_eV_per_atom": -0.426, "band_gap_eV": 0.0, "magnetic_order": "none"}, "notes_on_the_results": {"notes": ["Relaxed Ba₄Au₃Ge₂₀: space group Pm-3n, 54 atoms in the primitive cell, 23.24 Å³ per atom, 6.86 g/cm³", "Neighbours: Ba1 has 20 Ge (8 at 3.42 and 12 at 3.58 Å). Ba2 has 20 Ge (8 at 3.61, 8 at 4.01 and 4 at 4.17 Å) and 4 Au at 3.81 Å. Au has 4 Ge at 2.49 Å and 4 Ba at 3.81 Å. Ge1 has 4 Ge (1 at 2.49 and 3 at 2.51 Å), 4 Ba (1 at 3.42 and 3 at 4.01 Å) and 3 Au at 4.01 Å [9 more Ge at 3.95 to 4.04 Å]. Ge2 has 1 Au at 2.49 Å, 3 Ge (2 at 2.51 and 1 at 2.54 Å) and 4 Ba (1 at 3.58, 2 at 3.61 and 1 at 4.17 Å) [11 more Ge at 4.03 to 4.14 Å].", "Formation energy: −0.426 eV per atom, from bcc Ba (space group Im-3m), fcc Au (space group Fm-3m) and Ge (space group Fd-3m).", "Magnetism: no moments survive from a start with parallel spins.", "Band gap (SCAN): none, so it is a metal. Its Fermi level lies about 0.2 eV below a gap of about 0.4 eV, with 2 holes between them for every 54 atoms. The density of states at the Fermi level, averaged over about 0.1 eV, is 0.27 per eV per atom."]}, "run_times": {"this_calculation": ["The learned potential PET-MAD, first guess at the structure, which DFT may not use (54 atoms): 13 s on 4 vCPUs (AMD EPYC).", "VASP, SCAN single point (54 atoms, 4 k-points, spin-polarised, light settings): 25 min on 16 vCPUs (Intel Xeon).", "VASP, SCAN single point (54 atoms, 54 k-points): 49 min on 32 vCPUs (AMD EPYC).", "The learned potential PET-OMat, finite-difference Hessian to precondition DFT's relaxation (54 atoms): 11 s on 4 vCPUs (AMD EPYC).", "VASP, SCAN relaxation (54 atoms, 3×3×3 k-mesh, 4 steps): 52 min on 32 vCPUs (Intel Xeon).", "VASP, SCAN single point with band energies (54 atoms, 54 k-points, bands at 26 k-points): 3.7 h on 32 vCPUs (Intel Xeon).", "Together these used 178 vCPU-hours."]}}